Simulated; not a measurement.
{"formula": "Ba4AsN", "space_group": "P2/m", "property": "Bader charges", "method": {"name": "r²SCAN+rVV10, with Bader's analysis of the density", "program": "our DFT code", "known_error": "In our tests on over 100 crystals, our DFT code's and VASP's mean charges of an element differed by 0.01 e in the median, and by about 0.3 e at most, in perchlorates, where our DFT code's match a calculation with all the electrons."}, "notes": ["A Bader charge is not an oxidation state: in a salt it's usually smaller, and in an alloy it also counts how the atoms share the space.", "Our own script averages the atoms' charges, and gives any maximum of the density on a bond between two like atoms of a non-metal or metalloid to those atoms.", "Electrons between the atoms, as in an electride, count as an atom's unless the density has a maximum there."], "values": {"mean_charges_e": {"Ba": 0.99, "As": -1.82, "N": -1.86}, "mean_basin_volumes_Å3": {"Ba": 45.0, "As": 46.2, "N": 22.8}, "electrons_outside_the_atoms_per_formula_unit": 0.29}, "structure": {"cell": {"a": 7.667, "b": 4.329, "c": 8.041, "beta": 103.76}, "sites": [["Ba", "2m", 0.3117, 0, 0.8044], ["Ba", "2n", 0.2622, 0.5, 0.2118], ["As", "1a", 0, 0, 0], ["N", "1e", 0.5, 0.5, 0]], "relaxed_in": "r²SCAN+rVV10", "starting_structure": "a calculated one from the Alexandria database"}, "ground_state": {"method": "r²SCAN+rVV10", "program": "our DFT code", "energy_above_hull_meV_per_atom": 114, "magnetic_order": "none"}, "notes_on_the_results": {"notes": ["The density has maxima away from the nuclei, whose 0.29 electrons per formula unit belong to no atom.", "The basins leave out 4% of the cell, where the density is under 0.001 electrons per bohr³ or belongs to no atom."]}, "run_times": {"this_property": ["Our DFT code, r²SCAN+rVV10 single point with Bader charges (6 atoms, 350 k-points): 14 s on 16 vCPUs (AMD EPYC)."]}}